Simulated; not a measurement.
{"formula": "SrO", "space_group": "Fm-3m", "property": "the electronic and static permittivities, Born charges and optical vibrations at Γ", "method": {"name": "the dielectric response, starting from the crystal as relaxed in r²SCAN+rVV10", "program": "our DFT code", "run_in": "r²SCAN+rVV10", "as_run": ["Our DFT code calculated the response to a field by perturbation theory in r²SCAN, and the vibrations at Γ from displacements in r²SCAN+rVV10, for the relaxed crystal."], "by_quantity": ["birefringence: r²SCAN, of the electrons alone, at long wavelengths; in size", "electronic permittivity: r²SCAN", "refractive index: r²SCAN, of the electrons alone, at long wavelengths"], "in_general": "Perturbation theory gives the electronic permittivity and, except in most magnets, the Born charges. Where it can't take the ground state's functional, another stands in. Harmonic vibrations give the ions' part. Against measurements, r²SCAN's electronic permittivity was typically 5% off (HSE06's 2%), at worst 31% high or 66% low, and the top frequency 3%. Across 120 crystals, r²SCAN's static permittivity was typically 4% off below 20, and 21% above. Our DFT code gives the electrons' response and force constants. A repeat uses VASP. Our own scripts take slopes where runs give only forces or Berry phases, impose symmetry and sum rules, find the modes, and apply Gonze and Lee's formulas."}, "notes": ["Our DFT code calculated the response to a field by perturbation theory in r²SCAN, and the vibrations at Γ from displacements in r²SCAN+rVV10, for the relaxed crystal."], "values": {"electronic_permittivity": "3.52 (in r²SCAN)", "static_permittivity": 16.2, "refractive_index": "1.877 (in r²SCAN)", "birefringence": "0 (in r²SCAN)", "lowest_optical_vibration_at_Γ_in_cm⁻¹": 222, "highest_vibration_at_Γ_without_the_longitudinal_shift_in_cm⁻¹": 222, "highest_vibration_at_Γ_with_the_longitudinal_shift_in_cm⁻¹": 477}, "structure": {"cell": {"a": 5.14}, "sites": [["Sr", "4a", 0, 0, 0], ["O", "4b", 0.5, 0.5, 0.5]], "relaxed_in": "r²SCAN+rVV10", "starting_structure": "a measured one from the Crystallography Open Database"}, "notes_on_the_results": {"notes": ["Electronic permittivity ε∞, with the ions held: 3.52. Well below the gap and above the vibrations, the mean gives a refractive index of 1.877.", "Born charges in e, as means over directions: Sr +2.42, O −2.42.", "Static permittivity, with the ions free and the cell held: 16.2. The ions' part comes from the vibration at 222 cm⁻¹, whose kinetic energy is 85% O and 15% Sr.", "Optical vibrations at Γ, without the longitudinal shift, in cm⁻¹: 222* (×3). Those marked * are infrared-active. With the field that a long polar wave brings, the highest frequency in any direction is 477 cm⁻¹."]}, "run_times": {"this_calculation": ["Our DFT code, r²SCAN+rVV10 finite-difference Γ-point phonons with their ground state (2 atoms, 7×7×7 k-mesh): 13 s on 4 vCPUs (Intel Xeon).", "Our DFT code, r²SCAN DFPT permittivity and Born charges with their ground state (2 atoms, 7×7×7 k-mesh, 8×8×8 k-mesh for the field's response in a reduced basis): 15 s on 4 vCPUs (Intel Xeon).", "Together these used 1.9 vCPU-minutes."]}}